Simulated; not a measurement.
{"fragment": "SiH3SiHSiH3", "formula": "Si3H7", "covered_by": "Mo*, 24 in the cell, or 19.4 a nm²", "face": "tetragonal MoSi₂(112)", "about": "Part of a network of reactions for the thermal atomic layer deposition of MoSi2 on itself. The slab was cut from the crystal at rev-vdW-DF2's lattice (a = 3.215, c = 7.867 Å), and is 8.3 Å thick, with its lowest 57% of atoms held and Si outermost. In rev-vdW-DF2 it had the lowest surface energy of 19 endings of 9 low-index faces that aren't polar, each in its smallest cell, at chemical potentials midway between those of the film's equilibria with its two neighbouring solids. In rev-vdW-DF2's tests of this slab with Cl, CO and an adatom, a finer k-mesh than the energies' moved an energy of adsorption by up to 0.02 eV (1.8%), a wider cell (where the site was the same) by 0.03 eV (2.3%), and more held layers by 0.09 eV (7.4%), where the percentages are of those energies' mean size. Its outer atoms shift off their symmetric places, in patterns that lie within 0.02 eV a cell of one another. The film is taken to be this form of the crystal, though it may grow in another, or be amorphous.", "method": "Plane-wave PAW DFT in our DFT code. rev-vdW-DF2 made the structures and vibrations, from starts that learned potentials proposed, and r²SCAN+rVV10, optB88-vdW and RPBE are single points on those structures. optB88-vdW is close kin to rev-vdW-DF2, so their agreement shows little. RPBE has no dispersion, so it binds large fragments too weakly, to the slab and to each other. A star marks what is adsorbed. Energies are electronic, with no zero-point energy unless they say so. PET-MAD ran with D3 dispersion. The slab is Mo24Si60, with its lowest 48 atoms held, in a cell of 1.24 nm² by 27.5 Å, with a dipole correction. Its k-mesh is 2×2 shifted for structures and 3×3 for energies, which are extrapolated from a Gaussian smearing of 0.2 eV. Each energy had a search for lower electronic states. rev-vdW-DF2's also tested for a magnet, and the other methods have spin only where it found one. In a bond or a structure the slab's atoms are marked (s) and the layer's (l), and z is from the slab's highest atom under the layer alone. Atoms count as bonded within 1.22 times the sum of their covalent radii plus 0.1 Å, and hollows of different stacking aren't told apart. Wavenumbers are with the slab held still, so by the reduced mass the stretch of a bond to one of its atoms is too low, by up to about half where that atom is much the lighter. The layer is held still too, so the stretch of a heavy atom's bond to one of its light atoms can be several times too low. The layer serves as the surface. Its atoms stay near their places in the lowest arrangement found in which all touch the slab, and none of the slab's moves by over about 1.8 Å. Each energy is taken against that layer alone. Whatever the equation names is added to the whole layer. Whether such a layer would form, or last at a process's temperature, isn't tested here.", "the_layer_alone_in_rev-vdW-DF2": {"copies_by_their_bonds": {"Mo to 1 Si": 9, "Mo to 2 Mo and 5 Si": 6, "Mo to 1 Mo and 2 Si": 3, "Mo to 1 Mo and 3 Si": 3, "Mo to 2 Si": 3}, "contacts_of_bonding_length_between_copies": {"Mo–Mo": 73}}, "known_errors": ["Against 9 binding energies of H, O and small molecules on Ru, Rh and Ir, derived from measurements, the mean absolute error was 0.33 eV (29% of the mean size) in rev-vdW-DF2, 0.49 (43%) in r²SCAN+rVV10, 0.33 (29%) in optB88-vdW and 0.29 (25%) in RPBE. In rev-vdW-DF2, all of them were too strong. RPBE's error is mostly that of NH₃ and two alkanes, which it binds too weakly or not at all. In rev-vdW-DF2, 7 differences between them of over 0.2 eV (0.61 on average) were 25% off, and 100% had the right sign. So rev-vdW-DF2 missed our pass mark (0.2 eV and 25%, with differences under 50% off and 85% right in sign). Trends between faces are barely tested. No measured case had a halogen, a precursor or a large ligand, or was on Mo or a compound.", "That check is of clean faces. Among spectators only two values were checked, water's binding among O on Ru and CO's barrier to burning among O on Rh (with 0.44 of a layer, against the measured 0.5), and the mean absolute error was 0.18 eV (20% of the mean size) in rev-vdW-DF2, 0.33 (37%) in r²SCAN+rVV10, 0.18 (21%) in optB88-vdW and 0.27 (30%) in RPBE. These are too few for a pass.", "A lower arrangement may exist. A fragment that is no step's reactant has seldom had such a start.", "Of 161 random states and tops on covered faces, a search twice as long from another seed found one lower by over 0.1 eV for 29 (18%), by 1.12 eV at most, and only a higher one for 25. It found one for 1 of the 2 that had none.", "In 14 random cases with no spin in the narrower cells, VASP's r²SCAN+rVV10 gave the saddles' heights over their two ends within 0.008 eV of this program's on average (1.0% of their mean size), and 0.04 eV at worst."], "search": "The learned potential PET-MAD relaxed 112 starts, and then 64 changes to the lowest. Another learned potential relaxed the lowest again, with more starts. DFT relaxed 3 of the proposed structures.", "reaction": "3 SiH4(g) → SiH3SiHSiH3* + 2.5 H2(g)", "its_energy_eV": {"covered": {"rev-vdW-DF2": -5.12, "r²SCAN+rVV10": -5.65, "optB88-vdW": -4.7, "RPBE": -3.74, "range": "1.91 eV, 40% of their mean size (0.95 eV without RPBE)", "signs": "agree"}, "clean": {"rev-vdW-DF2": -1.08, "r²SCAN+rVV10": -1.09, "optB88-vdW": -1.12, "RPBE": -0.27}}, "rise_from_the_clean_face_eV": {"rev-vdW-DF2": -4.04, "r²SCAN+rVV10": -4.56, "optB88-vdW": -3.58, "RPBE": -3.47, "range": "1.09 eV, 28% of their mean size (0.98 eV without RPBE)", "signs": "agree"}, "in_rev-vdW-DF2": {"bonded": "Si to 3 Mo (×2); H to 1 Mo (×5); Si to 4 Mo", "bonded_on_the_clean_face": "Si to 1 Si", "bonds_to_the_slab_Å": {"Si1–Mo(l)": [2.46, 2.63, 2.84], "H3–Mo(l)": [1.92], "H4–Mo(l)": [2.04], "Si5–Mo(l)": [2.48, 2.51, 2.71, 2.71], "H6–Mo(l)": [2.08], "Si7–Mo(l)": [2.45, 2.56, 3.1], "H8–Mo(l)": [1.85], "H10–Mo(l)": [1.76]}, "own_bonds_Å": {"Si1–H2": 1.5, "Si1–H3": 1.67, "Si1–H4": 1.61, "Si1–Si5": 2.92, "Si5–H6": 1.65, "Si5–Si7": 2.41, "Si7–H8": 1.75, "Si7–H9": 1.5}, "bader_charge_e": -1.22, "bader_charges_e": {"Si1": 1.48, "Si5": 0.13, "Si7": 1.1}, "work_function_eV": {"the_layer_alone": 4.26, "with_it": 4.6}, "wavenumbers_cm-1": "121 136 196 206 257 267 316 317 382 403 494 511 520 580 594 597 628 681 691 727 968 1017 1207 1334 1387 1456 1495 1668 2116 2121", "structure_Å": "Si1 0.00 0.00 4.01; H2 -0.36 -0.26 5.44; H3 1.65 -0.19 4.16; H4 -0.26 1.59 3.93; Si5 -2.77 -0.68 3.37; H6 -2.60 0.75 4.19; Si7 -3.84 -2.66 4.24; H8 -5.32 -1.75 4.38; H9 -3.63 -2.73 5.72; H10 -4.73 -4.37 4.19; Mo(l) -1.75 1.69 2.54; Mo(l) -0.80 -0.90 1.87; Mo(l) 1.79 -1.34 2.63; Mo(l) -5.27 -1.35 2.58; Mo(l) -3.62 0.24 1.20; Mo(l) -1.95 -4.24 2.35; Mo(l) -4.45 -4.22 2.46"}, "doubts": ["Some of these results are doubtful; see the notes after them."], "notes_on_the_results": {"doubts": ["SiH3SiHSiH3* moves an atom of the slab or the layer by 1.01 Å, so it doesn't simply lie on the face as that was cut.", "In rev-vdW-DF2 2 of 3 starts of SiH3SiHSiH3* didn't stay as they were. The lowest of those became SiH3* + SiH2Si* + 2 H*, 1.01 eV below the given state, which may be short-lived."]}, "run_times": ["a search for a fragment's layers with the learned potential PET-MAD (112 atoms): 2,851 s on 16 vCPUs (AMD EPYC).", "anneals by molecular dynamics, and relaxations with a learned potential, and not DFT (108 atoms): 99 s on one shared H100.", "relaxations with a learned potential, and not DFT, 2 runs (108 to 118 atoms): 1 to 28 s each on one shared H100.", "rev-vdW-DF2 relaxation of a slab in our DFT code, 8 runs (108 to 118 atoms): 120 to 953 s each on 16 vCPUs (AMD EPYC, Intel Xeon).", "rev-vdW-DF2 single point on a slab in our DFT code, with a search for lower electronic states, 4 runs (108 to 118 atoms): 69 to 619 s each on 16 vCPUs (AMD EPYC, Intel Xeon).", "a search for a fragment's poses with the learned potential PET-MAD (118 atoms): 2,059 s on 16 vCPUs (Intel Xeon).", "r²SCAN+rVV10 single point on a slab in our DFT code, with a search for lower electronic states, 2 runs (108 to 118 atoms): 240 to 256 s each on 16 vCPUs (AMD EPYC).", "optB88-vdW single point on a slab in our DFT code, with a search for lower electronic states, 2 runs (108 to 118 atoms): 107 to 135 s each on 16 vCPUs (Intel Xeon).", "RPBE single point on a slab in our DFT code, with a search for lower electronic states, 2 runs (108 to 118 atoms): 64 to 173 s each on 16 vCPUs (AMD EPYC, Intel Xeon).", "rev-vdW-DF2 force constants of an adsorbate by finite differences in our DFT code, 2 runs (118 atoms): 569 to 1,096 s each on 16 vCPUs (AMD EPYC)."]}